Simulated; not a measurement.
{"formula": "Li17Ag3Sn6", "space_group": "P31m", "property": "orbital make-up of the electronic states", "method": {"name": "r²SCAN, with Löwdin's projections of the states", "program": "our DFT code", "known_error": "In our tests on 61 crystals, our DFT code and VASP agreed within 0.05 eV on a centre and 1 point on a share nine times in ten, but another choice of orbitals often changes a share by 10 to 60% of itself, and typically moves a centre by 0.1 eV, or by 0.3 for an early metal's d and 0.7 for a metal's p."}, "notes": ["Our DFT code projects the states on free atoms' orbitals, made orthogonal by Löwdin's method, and our own script averages over energy, so counts and shares are approximate.", "A shell's centre is the mean energy of the middle 80% of its filled states, over all its element's atoms, and its marks are the means around their 10% and 90% points. Its count includes its share of the bonds, so a formally empty shell has one too.", "Energies are from the Fermi level, and states are counted down to −12 eV, or −17 for Sn 5s and Sn 5p. A shell may have gaps between its marks, so its centre is a mean and needn't be a level. Weight in a distant band can pull a mark far out, and the centre too.", "Densities of states are of both spins, and are converged to about 5%, except beside narrow peaks and in dips. Those at the Fermi level are averaged over about 0.1 eV, so beside a steep edge they take in its tail.", "The rest of the states lies in shells that aren't named, such as most elements' outer s, or in no orbital, as between the atoms. Most metals' empty p shells aren't projected on, so their neighbours' counts and shares take in part of that weight.", "These states are calculated without spin–orbit coupling, which would split Sn 5p."], "values": {"filled_shells": {"Ag 4d": {"electrons_per_atom": 9.8, "centre_eV": -4.89, "lower_mark_eV": -5.3, "upper_mark_eV": -4.5}, "Sn 5s": {"electrons_per_atom": 1.6, "centre_eV": -7.02, "lower_mark_eV": -7.9, "upper_mark_eV": -3.2}, "Sn 5p": {"electrons_per_atom": 3.9, "centre_eV": -1.49, "lower_mark_eV": -3.6, "upper_mark_eV": -0.3}}, "states_at_the_fermi_level_per_eV_per_atom": 0.25, "mean_states_per_eV_per_atom_in_ranges_from_the_fermi_level": {"−1.5 to 0 eV": 0.43, "−0.3 to 0 eV": 0.32, "0 to 0.3 eV": 0.2, "0 to 1.5 eV": 0.14}, "shares_at_the_fermi_level_percent": {"Sn 5p": 82, "Ag 4d": 3, "Sn 5s": 2, "the rest": 14}, "states_at_the_fermi_level_per_eV_per_atom_of_its_element": {"Ag 4d": 0.055, "Sn 5s": 0.017, "Sn 5p": 0.91}}, "structure": {"cell": {"a": 8.021, "c": 8.552}, "sites": [["Li", "1a", 0, 0, 0], ["Li", "2b", "1/3", "2/3", 0.235], ["Li", "2b", "1/3", "2/3", 0.5643], ["Li", "3c", 0.2971, 0, 0.5545], ["Li", "3c", 0.3098, 0, 0.2325], ["Li", "3c", 0.6487, 0, 0.0581], ["Li", "3c", 0.6621, 0, 0.7356], ["Ag", "1a", 0, 0, 0.3765], ["Ag", "2b", "1/3", "2/3", 0.8994], ["Sn", "3c", 0.3219, 0, 0.8925], ["Sn", "3c", 0.6481, 0, 0.3948]], "relaxed_in": "r²SCAN", "starting_structure": "a measured one from the Crystallography Open Database"}, "ground_state": {"method": "r²SCAN", "program": "our DFT code", "energy_above_hull_meV_per_atom": 13, "magnetic_order": "none"}, "notes_on_the_results": {"notes": ["Within 1.5 eV of the Fermi level the density of states, per eV and atom and averaged over about 0.1 eV, is highest (0.54) at −0.55 eV. It stays above half of that from −2.03 to −0.03 eV, which reaches beyond those 1.5 eV. Within 1.5 eV of the Fermi level it is lowest (0.089) at +1.05 eV."]}, "run_times": {"this_property": ["Our DFT code, r²SCAN single point with density of states (26 atoms, 100 k-points, 800-point k-mesh for the density of states): 69 s on 16 vCPUs (AMD EPYC)."]}}